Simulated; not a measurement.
{"formula": "MgHfZr2N4", "space_group": "P2/m", "property": "band gap", "method": {"name": "HSE06, without phonons or spin–orbit coupling", "program": "dft", "known_error": "In our tests HSE06 closed several narrow gaps, of up to 0.3 eV, and an optical one of 0.75 eV. A zero can also be false where the real crystal has a lower symmetry."}, "notes": ["The calculation keeps the crystal's symmetry, so it could miss a gap that needs orbitals or charges to order, or atoms to pair."], "values": {"band_gap_eV": 0.0}, "structure": {"cell": {"a": 5.523, "b": 3.203, "c": 5.549, "beta": 109.34}, "sites": [["Mg", "1a", 0, 0, 0], ["Hf", "1e", 0.5, 0.5, 0], ["Zr", "1f", 0, 0.5, 0.5], ["Zr", "1g", 0.5, 0, 0.5], ["N", "2m", 0.2531, 0, 0.7579], ["N", "2n", 0.2535, 0.5, 0.2489]], "relaxed_in": "r²SCAN", "starting_structure": "a calculated one from the Alexandria database"}, "ground_state": {"method": "r²SCAN", "program": "dft", "energy_above_hull_meV_per_atom": 35, "band_gap_eV": 0.0, "band_gap_with_spin_orbit_eV": 0.0, "magnetic_order": "none"}, "run_times": {"this_property": ["HSE06 single point with band energies (8 atoms, 150 k-points, bands at 9 k-points): 11 s on 16 vCPUs (AMD EPYC)."]}}